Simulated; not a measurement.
{"formula": "V5Fe4P4", "space_group": "I4/m", "property": "magnetic ground state among collinear orders", "method": {"name": "r²SCAN", "program": "dft", "known_error": "On metals of V to Ni other than oxides and halides in our tests, it told rightly whether a magnet has a net moment or is an antiferromagnet in 82 of 96, made strong magnets' net moments 14% too large on average, and gave moments to 13 of 22 that have no magnetic order. Its competing phases and elements may have used any of our builds. Put on one zero, their energies agreed within 0.13 meV per atom in nine of ten, but about one magnetic run in fifty ended in another state."}, "notes": ["The moments are spins alone, and a site's is that within a sphere whose radius is about 0.4 of its atom's shortest bond.", "A label such as V1 counts that element's sites, in the structure's order.", "Moments that are too large can reverse the polarisation's sign, as they do in iron.", "r²SCAN puts the magnetic metals Cr, Fe and Co too low in energy beside many of their compounds, so one that has been made can seem unstable, most of all where that element is among its competing phases.", "In our tests r²SCAN made most magnetic metals' net moments too large, a few by over half. A weak moment can be several times too large, and even a large one may not be real."], "caution": "Some of these results are doubtful; see the notes after them.", "values": {"magnetic_order": "ferrimagnetic", "kind_of_order_is_decided_in_this_method": true, "net_moment_μB_per_formula_unit": 11.8, "magnetisation_T": 0.87, "site_moments_μB": {"V1": -0.7, "V2": 0.7, "Fe": 2.44, "P": -0.04}, "spin_polarisation_at_fermi_level_percent": -50, "list_of_orders": [{"order": "parallel spins on Fe with V1 opposed", "energy_meV_per_magnetic_atom": 0}, {"order": "spins opposed in none of the Fe–Fe pairs at 2.52 Å and half at 4.56 Å", "energy_meV_per_magnetic_atom": 9.2}, {"order": "spins opposed in none of the Fe–Fe pairs at 2.52 Å and all at 4.56 Å", "energy_meV_per_magnetic_atom": 10.1}, {"order": "spins opposed in 1/4 of the Fe–Fe pairs at 2.52 Å and half at 4.56 Å", "energy_meV_per_magnetic_atom": 42}, {"order": "spins opposed in all of the Fe–Fe pairs at 2.52 Å and none at 4.56 Å", "energy_meV_per_magnetic_atom": 121}]}, "structure": {"cell": {"a": 9.808, "c": 3.289}, "sites": [["V", "2a", 0, 0, 0], ["V", "8h", 0.3068, 0.3787, 0], ["Fe", "8h", 0.1026, 0.5912, 0], ["P", "8h", 0.0636, 0.2411, 0]], "relaxed_in": "r²SCAN", "starting_structure": "a guess, made by putting other elements into a known structure and scaling its cell"}, "ground_state": {"method": "r²SCAN", "program": "dft", "energy_above_hull_meV_per_atom": 51}, "notes_on_the_results": {"notes": ["By their coarse meshes of k-points, the list's energies can be several meV off.", "The polarisation is averaged over about 0.1 eV, and is negative since it favours the minority spin.", "Spins are parallel out to 2.69 Å, and opposed in all of the V1–V2 pairs at 2.78 Å and in none of the Fe–V2 pairs at 2.89 Å.", "This is the lowest state found from 13 collinear starts. The list's distances and energies, per V or Fe atom, are from rougher runs with fewer k-points, on the structure relaxed from parallel spins. With the two compared states relaxed and with the full k-points, the best other state whose large spins aren't parallel (spins opposed in none of the pairs at 2.52 Å and all at 4.56 Å) lies 5.4 meV per V or Fe atom higher. The list leaves out further states, from +61 up."]}}